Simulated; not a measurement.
{"formula": "BaCaMgBi2", "space_group": "Cmc2_1", "property": "dielectric response", "method": {"name": "r²SCAN perturbation theory for the field, and r²SCAN+rVV10 finite displacements for the vibrations, at 0 K", "program": "dft", "known_error": "In our tests against measurements, in r²SCAN, electronic permittivities of main-group and closed-shell compounds were typically 4% too high (65 crystals), and static ones under 20 were 4% off (85, mostly measured at room temperature)."}, "notes": ["In our tests on crystals that have gaps under 1.5 eV and no Pb or Bi, the electronic permittivity was up to 40% off.", "The indices and the reflectance, at normal incidence, hold well below the gap and above the vibrations, and the polarisability is by Clausius and Mossotti's relation. A single permittivity is a mean over directions, and the single index and the reflectance follow from the mean electronic permittivity. The principal indices are listed lowest first, and the birefringence is their spread.", "Tensors have x along a and y in the plane of a and b, and a Born tensor is that of the atom at its site's listed position, with a row for each direction of the field. An element's sites are numbered in the structure's order.", "The listed frequencies are harmonic, at Γ and transverse, with each degenerate set given once. Stability away from Γ wasn't calculated.", "The static permittivity is for a cell that keeps its shape, so it leaves out any part from a piezoelectric strain.", "The remaining notes are on the crystal's structure and ground state.", "Without spin–orbit coupling, the gap in r²SCAN+rVV10 of a compound of Pb, Bi or Po can be far wider than the real one, as it is in PbTe and Bi₂Te₃.", "With spin–orbit coupling a gap in r²SCAN+rVV10 is usually too narrow, so it needn't be nearer the real one than the gap without."], "caution": "Some of these results are doubtful; see the notes after them.", "structure": {"cell": {"a": 4.859, "b": 18.966, "c": 7.509}, "sites": [["Ba", "4a", 0, 0.1978, 0], ["Ca", "4a", 0, 0.0195, 0.2917], ["Mg", "4a", 0, 0.4067, 0.1185], ["Bi", "4a", 0, 0.1655, 0.5151], ["Bi", "4a", 0, 0.4406, 0.5102]], "relaxed_in": "r²SCAN+rVV10", "starting_structure": "a calculated one from the Open Quantum Materials Database"}, "values": {"static_permittivity": 18.2, "electronic_permittivity": 10.7, "ionic_permittivity": 7.42, "refractive_index": 3.28, "principal_refractive_indices": [3.269, 3.281, 3.283], "birefringence": 0.013, "reflectance_below_the_gap": 0.284, "electronic_polarisability_Å3_per_formula_unit": 31.6, "static_permittivity_tensor": [[16.8, 0, 0], [0, 18.4, 0], [0, 0, 19.2]], "electronic_permittivity_tensor": [[10.8, 0, 0], [0, 10.8, 0], [0, 0, 10.7]], "born_charges_e": [{"site": "Ba", "mean": 2.7, "tensor": [[2.42, 0, 0], [0, 3.45, 0.13], [0, 0.31, 2.22]]}, {"site": "Ca", "mean": 2.06, "tensor": [[2.48, 0, 0], [0, 1.67, 0.25], [0, 0.12, 2.05]]}, {"site": "Mg", "mean": 1.58, "tensor": [[1.8, 0, 0], [0, 1.35, 0.22], [0, -0.04, 1.59]]}, {"site": "Bi1", "mean": -3.18, "tensor": [[-3.16, 0, 0], [0, -3.48, 0.16], [0, -0.03, -2.9]]}, {"site": "Bi2", "mean": -3.16, "tensor": [[-3.53, 0, 0], [0, -2.99, -0.26], [0, -0.11, -2.96]]}], "infrared_active_frequencies_cm-1": [47, 48, 51, 63, 66, 72, 75, 78, 80, 86, 93, 94, 129, 148, 156, 157, 162, 169, 219, 234, 235, 242], "permittivity_that_each_adds": [0.1, 0.27, 0.48, 0.72, 0.18, 0.01, 0.5, 0.05, 0.04, 0.0, 0.13, 2.03, 0.72, 0.2, 1.18, 0.12, 0.11, 0.25, 0.03, 0.02, 0.11, 0.15], "other_optical_frequencies_cm-1": [52, 67, 85, 146, 241], "highest_polar_longitudinal_frequency_cm-1": 249}, "ground_state": {"method": "r²SCAN+rVV10", "program": "dft", "energy_above_hull_meV_per_atom": 0, "magnetic_order": "none"}, "notes_on_the_results": {"notes": ["The least direct gap is only 0.75 eV in r²SCAN+rVV10, whose gaps are usually too narrow, and spin–orbit coupling is left out, so the electronic permittivity and the figures that follow from it may be far off.", "Of the 7.42 that the ions add to the mean permittivity, 2.03 comes from the vibration at 94 cm⁻¹ (kinetic energy 70% Ba and 29% Bi), 1.18 from that at 156 cm⁻¹ (82% Ca and 15% Bi) and 0.72 from that at 129 cm⁻¹ (72% Ca, 14% Bi and 12% Mg). The lowest vibration that adds 0.1 or more is at 47 cm⁻¹ (84% Bi and 14% Ba), and adds 0.10. The polar vibrations' mean frequency, weighted by what each adds and taken over inverse squares, is 84 cm⁻¹.", "The lowest optical vibration's kinetic energy is 84% Bi and 14% Ba, and the highest one's 89% Mg.", "Spin–orbit coupling closes the gap in r²SCAN+rVV10, so these values, which leave it out, may be far off."]}, "run_times": {"this_property": ["r²SCAN+rVV10 finite-difference Γ-point phonons with their ground state (10 atoms, 144 k-points): 3.1 min on 16 vCPUs (AMD EPYC).", "r²SCAN DFPT permittivity and Born charges with their ground state (10 atoms, 144 k-points, 864-point k-mesh for the density and further k-points of its own for the field's response): 3.0 min on 16 vCPUs (AMD EPYC).", "Together these used 98 vCPU-minutes."]}}